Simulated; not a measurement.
{"formula": "YScO2Te", "space_group": "P2_1/m", "property": "band gap", "method": {"name": "HSE06, without phonons or spin–orbit coupling, but for the values that name the coupling", "program": "dft", "known_error": "In our tests on 150 semiconductors to which it gave 1 to 4 eV, HSE06 missed the measured gap by 0.3 eV on average, and was up to about 1 eV too narrow in ionic ones."}, "notes": ["HSE06's band edges were sought on its k-mesh, at points where the ground state's bands lie at or near their edges, and where its own levels pointed to a narrower gap. So a place that symmetry doesn't fix is usually taken from those bands, and is only rough.", "The change that spin–orbit coupling makes to the gap is from HSE06 made self-consistent with it.", "In our tests on 16 gaps under 4 eV, HSE06 with the coupling was 0.2 eV narrower than measured on average, and it can be 1 eV narrower in an ionic crystal.", "Coordinates of k are in the reciprocal axes of the conventional cell."], "values": {"band_gap_eV": 2.04, "gap_type": "indirect", "valence_top_at": "Γ", "conduction_bottom_at": "near k = (0.5, 0.45, −0.5)", "least_direct_gap_eV": 2.93, "least_direct_gap_at": "Γ", "band_gap_with_spin_orbit_eV": 1.94, "least_direct_gap_with_spin_orbit_eV": 2.83}, "structure": {"cell": {"a": 6.634, "b": 3.987, "c": 7.454, "beta": 108.28}, "sites": [["Y", "2e", 0.177, 0.25, 0.4276], ["Sc", "2e", 0.1423, 0.25, 0.9147], ["O", "2e", 0.982, 0.25, 0.6309], ["O", "2e", 0.9812, 0.25, 0.1092], ["Te", "2e", 0.5409, 0.25, 0.2455]], "relaxed_in": "r²SCAN", "starting_structure": "a calculated one from the Alexandria database"}, "ground_state": {"method": "r²SCAN", "program": "dft", "energy_above_hull_meV_per_atom": 4, "band_gap_eV": 1.63, "band_gap_with_spin_orbit_eV": 1.54, "magnetic_order": "none"}, "run_times": {"this_property": ["HSE06 single point with band energies, 2 runs (10 atoms): 15 s (30 k-points, bands at 1 k-point) and 22 s (50 k-points, bands at 6 k-points) on 16 vCPUs (AMD EPYC).", "HSE06+SOC single point with band energies (10 atoms, 30 k-points, bands at 1 k-point): 84 s on 16 vCPUs (AMD EPYC).", "Together these used 32 vCPU-minutes."]}}